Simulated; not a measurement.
{"formula": "MnSn2Cl6", "space_group": "P4_2/mnm", "property": "relaxed structure and formation energy", "method": {"name": "r²SCAN+U+rVV10 (U = 1.7 eV on Mn)", "program": "dft", "known_error": "On oxides and halides with a U in our tests, it missed measured formation enthalpies by 0.03 eV per atom and volumes by 2% on average. Its competing phases and elements may have used any of our builds. Put on one zero, their energies agreed within 0.13 meV per atom in nine of ten, but about one magnetic run in fifty ended in another state."}, "notes": ["A learned potential took the relaxation's first steps, and DFT finished it. No distortion of lower symmetry was looked for, except any that an order of spins or orbitals brings, so the crystal may be unstable against one.", "The values with spin–orbit coupling rest on a further run, with no atom moved and the spins started along c. All the others leave it out.", "The hull is built from a list of measured and predicted phases of these elements, in the same method. Most of those were relaxed by a learned potential and then loosely by DFT, which in a few left the potential's cell as it was.", "The energies of the metals with a U, and of O₂, F₂ and Cl₂, each have a shift that is fitted to measured formation enthalpies.", "A label such as Cl1 counts that element's sites, in the structure's order.", "The formation energy is relative to Mn's fitted energy, grey Sn and Cl₂'s fitted energy.", "Our list of phases has no other structure of this formula, so none was compared.", "Its gap is called direct or indirect in the zone of the magnetic cell, which is twice as large as the crystal's primitive cell and folds its bands.", "In our tests on five chlorides and bromides, the gap in r²SCAN with a U was up to 1.5 eV too narrow.", "r²SCAN+U+rVV10 can choose the wrong magnetic order, or give one to a crystal that really has none."], "structure": {"cell": {"a": 6.416, "c": 12.293}, "sites": [["Mn", "2a", 0, 0, 0], ["Sn", "4e", 0, 0, 0.3337], ["Cl", "4f", 0.2804, 0.2804, 0], ["Cl", "8j", 0.3105, 0.3105, 0.3473]], "relaxed_in": "r²SCAN+U+rVV10 (U = 1.7 eV on Mn)", "before_relaxation": {"source": "a calculated one from the Alexandria database", "space_group": "P4_2/mnm", "cell": {"a": 6.501, "c": 12.365}, "sites": [["Mn", "2a", 0, 0, 0], ["Sn", "4e", 0, 0, 0.3339], ["Cl", "4f", 0.2781, 0.2781, 0], ["Cl", "8j", 0.3125, 0.3125, 0.3477]]}}, "values": {"formation_energy_eV_per_atom": -1.238, "energy_above_hull_meV_per_atom": 69, "band_gap_eV": 2.95, "gap_is_direct": false, "least_direct_gap_eV": 3.02, "density_g_per_cm3": 3.31, "volume_Å3_per_atom": 28.11, "magnetic_order": "antiferromagnetic", "kind_of_order_is_decided_in_this_method": true, "net_moment_μB_per_formula_unit": 0.0, "formation_energy_with_spin_orbit_eV_per_atom": -1.231, "band_gap_with_spin_orbit_eV": 2.89, "dimensions_of_bonding": 3, "is_polar": false, "nearest_neighbours_Å": {"Mn–Cl": 2.54, "Sn–Cl": 2.81}, "neighbours": {"Mn": "6 Cl (2 at 2.54 and 4 at 2.55 Å) [MnCl₆ octahedron, angles 85 to 95°]", "Sn": "6 Cl (2 at 2.81, 2 at 2.82 and 2 at 2.85 Å) [SnCl₆ octahedron, angles 75 to 98°]", "Cl1": "1 Mn at 2.54 Å and 2 Sn at 2.85 Å", "Cl2": "1 Mn at 2.55 Å and 2 Sn at 2.81 and 2.82 Å"}, "lowest_mixture_of_other_formulas": [{"formula": "SnCl2", "space_group": "Pnma", "share_of_atoms": 0.667, "formation_energy_eV_per_atom": -1.144, "structure_is_from": "the Materials Project"}, {"formula": "MnCl2", "space_group": "R-3m", "share_of_atoms": 0.333, "formation_energy_eV_per_atom": -1.635, "structure_is_from": "the Materials Project"}], "energy_above_that_mixture_meV_per_atom": 69}, "notes_on_the_results": {"notes": ["Through its 6 Cl, Mn shares edges with 2 Sn, and corners with 8 Sn. Through its 6 Cl, Sn shares edges with 1 Mn and 1 Sn, and corners with 4 Mn and 4 Sn (Sn–Cl–Sn 124°).", "Occupations of the d shells' natural orbitals, out of 1 for each spin, with U = 1.7 eV on Mn: Mn, majority 1.00 × 3, 0.99 × 2 and minority 0.09 × 2, 0.03 × 2, 0.02."]}, "run_times": {"relaxation_and_ground_state": ["The learned potential PET-OMat, first guess at the structure, which DFT may not use (18 atoms): 10 s on 4 vCPUs (AMD EPYC).", "r²SCAN+U+rVV10 single point, 4 runs (18 atoms, spin-polarised): from 17 s (18 k-points, light settings) to 26 s (18 k-points) on 4 vCPUs (Intel Xeon), summing to 78 s.", "r²SCAN+U+rVV10 single point, 7 runs (spin-polarised): from 6 s (36 atoms, 9 k-points, light settings) to 34 s (36 atoms, 48 k-points) on 16 vCPUs, summing to 1.9 min.", "r²SCAN+U+rVV10 relaxation (18 atoms, 18 k-points, spin-polarised, 4 steps): 9 s on 16 vCPUs (Intel Xeon).", "r²SCAN+U+rVV10 single point with band energies, 3 runs (36 atoms, spin-polarised): from 22 s (12 k-points, bands at 12 k-points) to 72 s (48 k-points, bands at 40 k-points) on 16 vCPUs (AMD EPYC), summing to 2.5 min.", "r²SCAN+U+rVV10+SOC single point with band energies (36 atoms, 12 k-points, bands at 12 k-points): 1.9 min on 16 vCPUs (Intel Xeon).", "Together these used 1.8 vCPU-hours."]}}